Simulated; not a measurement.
{"step": "Al(CH3O)Cl* → AlCl* + CH3O*", "face": "Al₃Ta(110)", "about": "Part of a network of reactions for the thermal atomic layer deposition of Al3Ta on itself. The slab was cut from the crystal at rev-vdW-DF2's lattice (a = 3.846, c = 8.550 Å), and is 8.1 Å thick, with its lowest 57% of atoms held and Al outermost. In rev-vdW-DF2 it had the lowest surface energy of 23 endings of 9 low-index faces that aren't polar, each in its smallest cell, at chemical potentials midway between those of the film's equilibria with its two neighbouring solids. In rev-vdW-DF2's tests of this slab with Cl, CO and an adatom, a finer k-mesh than the energies' moved an energy of adsorption by up to 0.01 eV (0.7%), a wider cell (where the site was the same) by 0.01 eV (0.6%), and more held layers by 0.04 eV (2.3%), where the percentages are of those energies' mean size.", "method": "Plane-wave PAW DFT in our DFT code. rev-vdW-DF2 made the structures and vibrations, from starts that learned potentials proposed, and r²SCAN+rVV10, optB88-vdW and RPBE are single points on those structures. optB88-vdW is close kin to rev-vdW-DF2, so their agreement shows little, and RPBE has no dispersion, so it binds large fragments too weakly. A star marks what is adsorbed. Each fragment is alone in its cell on a clean face, where a film that grows is crowded and rough. Energies are electronic, with no zero-point energy unless they say so. The slab is Al66Ta18, with its lowest 48 atoms held, in a cell of 1.40 nm² by 25 Å, with a dipole correction. Its k-mesh is 2×2 shifted for structures and 3×3 for energies, which are extrapolated from a Gaussian smearing of 0.2 eV. Each energy had a search for lower electronic states. rev-vdW-DF2's also tested for a magnet, and the other methods have spin only where it found one. Wavenumbers are with the slab held still, so by the reduced mass the stretch of a bond to one of its atoms is too low, by up to about half where that atom is much the lighter. Reactants and products are each at their lowest found, and apart, from runs that aren't among those timed here. Atoms count as bonded within 1.22 times the sum of their covalent radii plus 0.1 Å, and hollows of different stacking aren't told apart.", "search": "The learned potential PET-MAD began 18 scans and 40 guesses with the bonds half made, and refined the lowest, which it also tried at 24 other places. Another learned potential climbed from 32 copies of the lowest tops. DFT tried 2 of the lowest paths, and a lower one may exist. Moves between sites and conformers are taken to be faster than the step. One calculator jumped between all these structures, which is the likely cause of any warning on its trajectory's energy.", "known_errors": ["Against 15 barriers of small molecules on Ru, Rh, Ir and NiAl, derived from measurements (three are those of functionals that match molecular beams, one of them RPBE), the mean absolute error was 0.41 eV (46% of the mean size) in rev-vdW-DF2, 0.50 (55%) in r²SCAN+rVV10, 0.35 (39%) in optB88-vdW and 0.16 (18%) in RPBE. On average rev-vdW-DF2 put the 7 from the gas 0.56 eV (77%) too low, the 5 splittings on the surface 0.29 eV (31%) too low and the 3 recombinations 0.28 eV (22%) too high. In rev-vdW-DF2, 29 differences between them of over 0.2 eV (0.87 on average) were 58% off, and 86% had the right sign. So rev-vdW-DF2 missed our pass mark (0.2 eV and 25%, with differences under 50% off and 85% right in sign). RPBE met it. Trends between faces are barely tested. No measured case had a halogen, a precursor or a large ligand, or was on Mo or a silicide.", "In all 26 whole reactions that were checked against tabulated enthalpies (of metal halides, carbonyls and RuO₄), all four methods put the way from the gaseous precursor to the film too far uphill, by a mean 1.6 to 1.9 eV a molecule (47% to 57% of the mean size). Their spread doesn't show this error, and how it's shared among the steps is unknown.", "A random 162 steps were searched again on PET-MAD alone, about three times as hard and from another seed. In rev-vdW-DF2 its top was over 0.1 eV lower (about 14% of a typical barrier) in 24, and that much higher in 11. Only 10 of the lower ones were converged saddles that lead to the products, and those were at most 0.5 eV lower.", "As a test of the program alone, VASP made r²SCAN+rVV10 single points on the same structures for 1099 steps of smaller fragments without spin. Its barriers differed from our DFT code's by a mean 0.004 eV (0.6% of their mean size), and by at most 0.03."], "outcome": "The top is a saddle that was converged on DFT's forces, with a negative curvature along its mode. DFT relaxations from its two sides gave the structures before and after it. Those could stop at 0.05 eV/Å, so either may be a shelf and no true minimum.", "top_above_the_reactants_eV": {"rev-vdW-DF2": 0.77, "r²SCAN+rVV10": 0.83, "optB88-vdW": 0.78, "RPBE": 0.78, "range": "0.06 eV, 8% of their mean size (0.06 eV without RPBE)"}, "reaction_energy_eV": {"rev-vdW-DF2": 0.73, "r²SCAN+rVV10": 0.85, "optB88-vdW": 0.73, "RPBE": 0.73, "range": "0.12 eV, 16% of their mean size (0.12 eV without RPBE)", "signs": "agree"}, "rates": {"about": "By transition-state theory, at kT/h over the highest in free energy of the top and the two sides, with no tunnelling, diffusion or count of equivalent paths. Where two fragments meet, a constant is per site, and is to be multiplied by both coverages. The adsorbate's atoms vibrate harmonically on a rigid slab, with imaginary modes and those under 50 cm⁻¹ raised to that, which understates the entropy of what is loosely bound.", "°C": [200, 300, 400], "forward": {"rev-vdW-DF2_zero_point_change_to_the_top_eV": -0.03, "rev-vdW-DF2_prefactor_over_the_top_at_300_°C_per_s": "3.0e+12", "log10_rate_constant_per_s": {"rev-vdW-DF2": [4.6, 6.0, 7.0], "r²SCAN+rVV10": [3.9, 5.4, 6.5], "optB88-vdW": [4.4, 5.9, 6.9], "RPBE": [4.5, 5.9, 6.9], "range": [0.7, 0.6, 0.5], "range_without_RPBE": [0.7, 0.6, 0.5]}}, "backward": {"rev-vdW-DF2_zero_point_change_to_the_top_eV": -0.01, "rev-vdW-DF2_prefactor_over_the_top_at_300_°C_per_s": "3.1e+12", "log10_rate_constant_per_s": {"rev-vdW-DF2": [12.1, 12.2, 12.3], "r²SCAN+rVV10": [12.9, 12.8, 12.8], "optB88-vdW": [12.0, 12.1, 12.2], "RPBE": [12.1, 12.1, 12.2], "range": [0.9, 0.7, 0.6], "range_without_RPBE": [0.9, 0.7, 0.6]}}}, "in_rev-vdW-DF2": {"apart": {"Al(CH3O)Cl*": "Al to 4 Al and 1 Ta; O to 1 Al", "AlCl*": "Al to 4 Al and 1 Ta", "CH3O*": "O to 2 Al"}, "along_the_path": {"before": {"eV_against_the_top_on_the_structures_mesh": -0.76, "parting_Al1–O6_Å": 1.83, "bonded": "Al to 4 Al and 1 Ta; O to 1 Al"}, "top": {"eV_against_the_top_on_the_structures_mesh": 0.0, "parting_Al1–O6_Å": 3.26, "bonded": "Al to 3 Al and 1 Ta; O to 2 Al"}, "after": {"eV_against_the_top_on_the_structures_mesh": -0.06, "parting_Al1–O6_Å": 3.66, "bonded": "Al to 5 Al; O to 2 Al"}}, "at_the_top": {"bonds_to_the_slab_Å": {"Al1–Al(s)": [2.56, 2.63, 2.65], "Al1–Ta(s)": [3.0], "O6–Al(s)": [1.89, 1.92]}, "own_bonds_Å": {"C2–H3": 1.1, "C2–H4": 1.1, "C2–H5": 1.1, "C2–O6": 1.44, "Al1–Cl7": 2.14}, "bader_charge_e": -1.38, "bader_charges_e": {"Al1": 0.39, "C2": 0.45, "H3": 0.04, "H4": 0.01, "H5": 0.01, "O6": -1.46, "Cl7": -0.82}, "work_function_eV": {"clean": 4.01, "with_it": 4.23}, "d_band_centre_of_the_bonded_atoms_when_clean_eV": 0.47, "largest_move_of_a_slab_atom_Å": 0.25, "wavenumbers_cm-1": "35 45 56 63 98 130 151 206 223 324 373 491 967 1125 1150 1411 1430 1439 2918 2991 3014", "structure_Å": "Al1 0.00 0.00 1.17; C2 1.97 -3.56 2.50; H3 1.86 -3.00 3.44; H4 1.14 -4.28 2.40; H5 2.93 -4.10 2.49; O6 1.93 -2.62 1.40; Cl7 -0.19 -0.30 3.29; Ta(s) 1.82 -0.08 -1.21; Al(s) -0.92 -0.08 -1.29; Al(s) 0.51 2.22 0.00; Al(s) 0.52 -2.38 0.13; Al(s) 3.25 -2.25 0.11"}}, "doubts": ["Some of these results are doubtful; see the notes after them."], "notes_on_the_results": {"doubts": ["On a rigid slab the saddle has no imaginary mode, so its lowest one is left out of the rates."]}, "run_times": ["a search for a fragment's poses with the learned potential PET-MAD (91 atoms): 727 s on 16 vCPUs (Intel Xeon).", "a search for a step's saddles with the learned potential PET-MAD (91 atoms): 575 s on 16 vCPUs (Intel Xeon).", "rev-vdW-DF2 search for a saddle and its ends in our DFT code, with the learned potential PET-MAD choosing the steps, 2 runs (91 atoms): 326 to 668 s each on 16 vCPUs (AMD EPYC, Intel Xeon).", "rev-vdW-DF2 relaxation of a slab in our DFT code (84 atoms): 35 s on 16 vCPUs (AMD EPYC).", "rev-vdW-DF2 single point on a slab in our DFT code, with a search for lower electronic states, 3 runs (84 to 91 atoms): 18 to 721 s each on 16 vCPUs (AMD EPYC, Intel Xeon).", "r²SCAN+rVV10 single point on a slab in our DFT code, with a search for lower electronic states, 2 runs (84 to 91 atoms): 126 to 168 s each on 16 vCPUs (AMD EPYC).", "optB88-vdW single point on a slab in our DFT code, with a search for lower electronic states, 2 runs (84 to 91 atoms): 29 to 54 s each on 16 vCPUs (AMD EPYC).", "RPBE single point on a slab in our DFT code, with a search for lower electronic states, 2 runs (84 to 91 atoms): 28 to 40 s each on 16 vCPUs (AMD EPYC).", "searches for saddles and their ends with a learned potential, and not DFT (91 atoms): 21 s on one shared H100.", "rev-vdW-DF2 force constants of an adsorbate by finite differences in our DFT code, 2 runs (91 atoms): 431 to 634 s each on 16 vCPUs (Intel Xeon)."]}